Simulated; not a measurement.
{"formula": "Mg2Ag7In2", "space_group": "Imm2", "property": "relaxed structure and formation energy", "method": {"name": "r²SCAN", "program": "dft", "known_error": "On alloys and other crystals with few anions or none in our tests, it missed measured formation enthalpies by 0.05 eV per atom and volumes by 1.5% on average. Its competing phases and elements may have used any of our builds. Put on one zero, their energies agreed within 0.13 meV per atom in nine of ten, but about one magnetic run in fifty ended in another state."}, "notes": ["A learned potential took the relaxation's first steps, and DFT finished it. No distortion of lower symmetry was looked for, except any that an order of spins or orbitals brings, so the crystal may be unstable against one.", "The hull is built from a list of measured and predicted phases of these elements, in the same method. Most of those were relaxed by a learned potential and then loosely by DFT, which in a few left the potential's cell as it was.", "In our tests the cohesive energies of 22 transition metals missed by 0.4 eV per atom on average, and a compound carries its elements' errors in proportion.", "The states at the Fermi level are averaged over about 0.1 eV.", "A label such as Mg1 counts that element's sites, in the structure's order.", "The formation energy is relative to hcp Mg, fcc Ag and tetragonal In.", "Our list of phases has no other structure of this formula, so none was compared."], "caution": "Some of these results are doubtful; see the notes after them.", "structure": {"cell": {"a": 4.601, "b": 11.737, "c": 7.771}, "sites": [["Mg", "2a", 0, 0, 0], ["Mg", "2b", 0, 0.5, 0.0902], ["Ag", "2a", 0, 0, 0.3695], ["Ag", "4d", 0, 0.1302, 0.684], ["Ag", "4d", 0, 0.3775, 0.7533], ["Ag", "4d", 0, 0.3533, 0.3985], ["In", "4d", 0, 0.2421, 0.0687]], "relaxed_in": "r²SCAN", "before_relaxation": {"source": "a calculated one from the Alexandria database", "space_group": "Imm2", "cell": {"a": 4.714, "b": 12.101, "c": 7.499}, "sites": [["Mg", "2a", 0, 0, 0], ["Mg", "2b", 0, 0.5, 0.1828], ["Ag", "2a", 0, 0, 0.3942], ["Ag", "4d", 0, 0.1421, 0.6983], ["Ag", "4d", 0, 0.3645, 0.8799], ["Ag", "4d", 0, 0.3655, 0.4926], ["In", "4d", 0, 0.217, 0.1923]]}}, "values": {"formation_energy_eV_per_atom": -0.066, "energy_above_hull_meV_per_atom": 57, "cohesive_energy_eV_per_atom": 2.64, "band_gap_eV": 0.0, "states_at_fermi_level_per_eV_per_atom": 0.27, "unenhanced_sommerfeld_coefficient_mJ_per_K2_per_mol_of_atoms": 0.64, "density_g_per_cm3": 8.18, "volume_Å3_per_atom": 19.07, "magnetic_order": "none", "dimensions_of_bonding": 3, "is_polar": true, "nearest_neighbours_Å": {"Ag–Ag": 2.77, "Mg–Ag": 2.86, "Ag–In": 2.88}, "neighbours": {"Mg1": "11 Ag (7 at 2.87 to 2.98 and 4 at 3.35 Å) and 2 In at 2.89 Å", "Mg2": "10 Ag at 2.86 to 2.99 Å and 2 In at 3.03 Å [anticuboctahedron]", "Ag1": "6 Ag (4 at 2.86 and 2 at 2.88 Å) and 3 Mg at 2.87 Å", "Ag2": "6 Ag (5 at 2.85 to 3.06 and 1 at 3.43 Å), 3 Mg (2 at 2.86 and 1 at 2.89 Å) and 3 In (2 at 2.89 and 1 at 3.27 Å) [distorted anticuboctahedron]", "Ag3": "5 Ag at 2.77 to 2.95 Å, 3 In (1 at 2.92 and 2 at 3.05 Å) and 3 Mg (1 at 2.99 and 2 at 3.35 Å)", "Ag4": "5 Ag (3 at 2.77 to 2.85 and 2 at 3.43 to 3.44 Å), 3 In at 2.88 Å and 3 Mg (1 at 2.95 and 2 at 2.98 Å)", "In": "9 Ag at 2.88 to 3.27 Å and 2 Mg at 2.89 and 3.03 Å"}, "shortest_distances_of_other_pairs_Å": {"Mg–Mg": 3.93}, "lowest_mixture_of_other_formulas": [{"formula": "Mg3Ag7In2", "space_group": "I4/mmm", "share_of_atoms": 0.697, "formation_energy_eV_per_atom": -0.15, "structure_is_from": "Alexandria"}, {"formula": "Ag3In", "space_group": "Pmmn", "share_of_atoms": 0.263, "formation_energy_eV_per_atom": -0.054, "structure_is_by_analogy": true}, {"formula": "Mg3Ag13", "space_group": "P4mm", "share_of_atoms": 0.04, "formation_energy_eV_per_atom": -0.098, "structure_is_by_analogy": true}], "energy_above_that_mixture_meV_per_atom": 57}, "notes_on_the_results": {"notes": ["The crystal's relaxation moved far from the starting structure.", "No lower state came from starting with parallel spins."]}, "run_times": {"relaxation_and_ground_state": ["The learned potential PET-MAD, first guess at the structure, which DFT may not use (11 atoms): 11 s on 4 vCPUs (AMD EPYC).", "r²SCAN single point, 4 runs (11 atoms): from 17 s (45 k-points, spin-polarised) to 55 s (192 k-points, spin-polarised, light settings) on 4 vCPUs (Intel Xeon), summing to 2.5 min.", "r²SCAN single point (11 atoms, 540 k-points): 13 s on 16 vCPUs (AMD EPYC).", "r²SCAN relaxation, 2 runs (11 atoms): 27 s (189 k-points, 10 steps) and 43 s (540 k-points, 4 steps) on 16 vCPUs.", "r²SCAN single point with band energies (11 atoms, 288 k-points, bands at 193 k-points): 29 s on 16 vCPUs (Intel Xeon).", "Together these used 40 vCPU-minutes."]}}